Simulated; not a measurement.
{"formula": "Cu3MgO4", "space_group": "Pmm2", "property": "electric field gradients and quadrupole couplings", "method": {"name": "r²SCAN+U (U = 3 eV on Cu)", "program": "dft", "known_error": "In our tests on 74 crystals, none a known magnet or with a U, 83 quadrupole couplings lay typically 10% from the measured ones, but small ones can be far off, and in four salts with nearly degenerate d orbitals Fe's Mössbauer splittings were mostly 1.6 to 3 times too large."}, "notes": ["The gradients are for atoms at rest. Vzz is the tensor's principal value of largest size. A coupling is the size of eQVzz/h, for the isotope's tabulated quadrupole moment Q (Stone, IAEA, INDC(NDS)-0833, 2021). A site's number counts its element's sites in the structure's order.", "The gradients are those of the magnetic state, whose order, uneven filling of the orbitals or slight distortion can give a site a gradient or an asymmetry that the structure's symmetry forbids. Where it makes a site's atoms differ, the largest is given. An NQR line leaves out the hyperfine field of that order, which would split it.", "The remaining notes are on the crystal's structure and ground state.", "In our tests on ten oxides and oxychlorides of divalent Cu, the gap in r²SCAN with a U missed measured ones by 0.4 eV on average, and was from 1.0 too narrow to 0.4 too wide.", "r²SCAN+U can choose the wrong magnetic order, or give one to a crystal that really has none."], "caution": "Some of these results are doubtful; see the notes after them.", "structure": {"cell": {"a": 3.974, "b": 18.773, "c": 3.195}, "sites": [["Cu", "1a", 0, 0, 0], ["Cu", "2g", 0, 0.1686, 0.1819], ["Cu", "2g", 0, 0.332, 0.1832], ["Cu", "2h", 0.5, 0.083, 0.5468], ["Cu", "2h", 0.5, 0.4183, 0.5289], ["Mg", "1b", 0, 0.5, 0.9847], ["Mg", "2h", 0.5, 0.2504, 0.7274], ["O", "1c", 0.5, 0, 0.9134], ["O", "1d", 0.5, 0.5, 0.8948], ["O", "2g", 0, 0.0797, 0.4929], ["O", "2g", 0, 0.2504, 0.8167], ["O", "2g", 0, 0.4232, 0.4732], ["O", "2h", 0.5, 0.173, 0.2422], ["O", "2h", 0.5, 0.327, 0.2389]], "relaxed_in": "r²SCAN+U (U = 3 eV on Cu)", "starting_structure": "a calculated one from the Alexandria database"}, "values": {"sites": {"Cu1": {"Vzz_1e21_V_per_m2": 25.2, "asymmetry": 0.01, "Vzz_axis": "along a (towards a neighbouring O)", "isotope": "63Cu", "quadrupole_coupling_size_MHz": 134, "highest_NQR_line_MHz": 67.0}, "Cu2": {"Vzz_1e21_V_per_m2": -10.6, "asymmetry": 0.09, "Vzz_axis": "at 87° to its shortest bond (to O)", "isotope": "63Cu", "quadrupole_coupling_size_MHz": 56.5, "highest_NQR_line_MHz": 28.3}, "Cu3": {"Vzz_1e21_V_per_m2": -10.6, "asymmetry": 0.16, "Vzz_axis": "at 86° to its shortest bond (to O)", "isotope": "63Cu", "quadrupole_coupling_size_MHz": 56.1, "highest_NQR_line_MHz": 28.2}, "Cu4": {"Vzz_1e21_V_per_m2": -11.4, "asymmetry": 0.1, "Vzz_axis": "at 86° to its shortest bond (to O)", "isotope": "63Cu", "quadrupole_coupling_size_MHz": 60.5, "highest_NQR_line_MHz": 30.3}, "Cu5": {"Vzz_1e21_V_per_m2": -10.5, "asymmetry": 0.16, "Vzz_axis": "at 86° to its shortest bond (to O)", "isotope": "63Cu", "quadrupole_coupling_size_MHz": 56.1, "highest_NQR_line_MHz": 28.2}, "Mg1": {"Vzz_1e21_V_per_m2": -1.94, "asymmetry": 0.33, "isotope": "25Mg", "quadrupole_coupling_size_MHz": 9.31, "highest_NQR_line_MHz": 2.74}, "Mg2": {"Vzz_1e21_V_per_m2": -1.98, "asymmetry": 0.32, "isotope": "25Mg", "quadrupole_coupling_size_MHz": 9.55, "highest_NQR_line_MHz": 2.81}, "O1": {"Vzz_1e21_V_per_m2": 3.19, "asymmetry": 0.92, "isotope": "17O", "quadrupole_coupling_size_MHz": 1.97, "highest_NQR_line_MHz": 0.529}, "O2": {"Vzz_1e21_V_per_m2": -6.09, "asymmetry": 0.56, "isotope": "17O", "quadrupole_coupling_size_MHz": 3.77, "highest_NQR_line_MHz": 1.07}, "O3": {"Vzz_1e21_V_per_m2": -4.57, "asymmetry": 0.77, "isotope": "17O", "quadrupole_coupling_size_MHz": 2.83, "highest_NQR_line_MHz": 0.778}, "O4": {"Vzz_1e21_V_per_m2": -5.96, "asymmetry": 0.59, "isotope": "17O", "quadrupole_coupling_size_MHz": 3.69, "highest_NQR_line_MHz": 1.05}, "O5": {"Vzz_1e21_V_per_m2": 5.88, "asymmetry": 0.95, "isotope": "17O", "quadrupole_coupling_size_MHz": 3.64, "highest_NQR_line_MHz": 0.969}, "O6": {"Vzz_1e21_V_per_m2": -5.77, "asymmetry": 0.94, "isotope": "17O", "quadrupole_coupling_size_MHz": 3.57, "highest_NQR_line_MHz": 0.953}, "O7": {"Vzz_1e21_V_per_m2": 5.79, "asymmetry": 0.98, "isotope": "17O", "quadrupole_coupling_size_MHz": 3.59, "highest_NQR_line_MHz": 0.951}}}, "ground_state": {"method": "r²SCAN+U", "program": "dft", "energy_above_hull_meV_per_atom": 39, "magnetic_order": "antiferromagnetic"}, "notes_on_the_results": {"notes": ["By Löwdin's projections, Cu1's d orbitals hold 9.28 electrons, and dxy + dx²−y² − (dxz + dyz)/2 − dz² is +0.68, with z along the axis of Vzz; Cu2's d orbitals hold 9.33 electrons, and dxy + dx²−y² − (dxz + dyz)/2 − dz² is −0.58, with z along the axis of Vzz; Cu4's d orbitals hold 9.32 electrons, and dxy + dx²−y² − (dxz + dyz)/2 − dz² is −0.60, with z along the axis of Vzz. These counts move charge from anions to cations, so they compare only between sites with like neighbours, and to about 0.03 electron. A positive imbalance makes Vzz more positive, but uneven p orbitals, which aren't counted, often outweigh it.", "Where the asymmetry is near 1, Vzz's sign and axis say little.", "The remaining notes are on the crystal's structure and ground state.", "The electrons with a U may settle in several states, and this is the lowest that a search found in this cell."]}, "run_times": {"this_property": ["r²SCAN+U single point with electric field gradients (48 atoms, 96 k-points, spin-polarised): 2.4 min on 16 vCPUs (AMD EPYC).", "r²SCAN+U single point (48 atoms, 96 k-points, spin-polarised): 2.2 min on 16 vCPUs (AMD EPYC).", "Together these used 75 vCPU-minutes."]}}